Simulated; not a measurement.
{"material": "VPt₂ on ZnSe(110)", "family": "metallic compounds on III–V and II–VI semiconductors", "design": {"semiconductor": "ZnSe", "face": "(110)", "contact": "VPt2"}, "name": "VPt₂ on ZnSe(110)", "semiconductor": "ZnSe", "semiconductor_face": "(110)", "contact": "VPt2", "contact_structure": "relaxed from COD 1538092", "contact_space_group": "Immm", "spin": "none, so any magnetic order is left out", "terminating_element": null, "segregated_element": null, "method": "Periodic cells of alternating semiconductor and contact, each with two interfaces and its own orientation of the contact, which takes the strain. The learned potential PET-MAD chose each cell's endings and arrangement. Our DFT code then relaxed all but the semiconductor's middle in r²SCAN (PAW, 480 eV). A barrier joins r²SCAN's Fermi level to the bulk's HSE06 band edges through the electrostatic potential in that middle, with spin–orbit coupling in the valence edge. It and the interface energy are means of the cell's two interfaces. The interface energy is against the bulk semiconductor and the strained contact, whose strain energy is the learned potential's, at the chemical potentials given, which are in the middle of any range that is left free, and against the pure element for any added atoms. That with no reservoir has each cell at the potentials that favour it least, of those that the two crystals allow. A relaxation has settled once its forces are under 0.12 eV/Å and the next step promises under 0.03 eV, or once they are under 0.35 eV/Å and two steps have gained under 0.03 eV.", "check_against_measurements": {"summary": "This method failed its comparison with measurements on such contacts. Against 47 published barriers of cleanly laid contacts on III–V crystals, nearly all pure metals and two on an antimony-covered face, it was 0.30 eV off (root mean square), and 0.19 eV too low on average. The difference between two contacts on one crystal was 0.22 eV off, which is worse than the 0.17 eV of predicting none, though the difference between two semiconductors under one metal did beat that. These compounds, the ordered alloys and interface energies are unchecked. So these values are this method's, and aren't known to be a real contact's.", "properties": {}}, "notes": ["every interface is clean and at 0 K; the search lets the outer 3 to 4 Å of each crystal mix, which for a reactive metal can take up most or all of the contact, as that may be only 11 Å thick", "the search is short and can miss the lowest arrangement, and the barriers have no image lowering or band bending", "the k-mesh is shifted to leave out the zone's centre, so states at a band's very edge aren't sampled; a negative barrier means that the Fermi level lies in the band, and its size is rough", "VASP supplied the band edges' small steps from the k-mesh to the true extrema, and the spin–orbit shift", "the comparison with measurements above has no II–VI crystal; in a separate one, electron barriers on ZnS, ZnTe and CdTe were nearly 0.4 eV too low"], "caution": "Some of these results are doubtful; see the notes after them.", "electron_barrier_eV": 0.9, "hole_barrier_eV": 1.4, "hse06_band_gap_eV": 2.29, "interface_energy_J_per_m2": 1.49, "interface_energy_with_no_reservoir_J_per_m2": 1.68, "values_are": "means over the cells", "cells_without_a_result": 0, "barrier_standard_error_eV": 0.07, "barrier_standard_error_is": "from the 0.14 eV by which such a contact's cells usually scatter", "chemical_potentials_against_the_elements_eV": {"Zn": -0.85, "Se": -0.85, "V": -0.9, "Pt": -0.45}, "cells": [{"contact_face": "(001)", "contact_strains_percent": [-0.4, -1.8], "area_angstrom2": 90.8, "formula": "Pt54Se57V27Zn55", "electron_barrier_eV": 1.0, "hole_barrier_eV": 1.29, "interface_energy_J_per_m2": 1.39, "rough_electron_barriers_at_the_semiconductors_upper_and_lower_faces_from_the_field_in_its_middle_eV": [1.09, 0.91], "k_mesh": [4, 2, 1], "largest_force_eV_per_angstrom": 0.089, "relaxation_settled": true, "thickest_mixed_layer_angstrom": 0.0, "contact_atoms": 81, "contact_atoms_over_3.6_angstrom_from_the_semiconductors": 50, "structure_from_the_learned_potential": {"lattice_angstrom": [[8.015, 0.0, 0.0], [0.0, 11.334, 0.0], [2.69, -1.12, 41.149]], "species": ["Pt", "Pt", "Pt", "Pt", "Pt", "Pt", "Pt", "Pt", "Pt", "V", "V", "V", "V", "V", "V", "V", "V", "V", "Pt", "Pt", "Pt", "Pt", "Pt", "Pt", "Pt", "Pt", "Pt", "Se", "Se", "Zn", "Zn", "Zn", "Zn", "Se", "Se", "Zn", "Zn", "Se", "Se", "Se", "Se", "Zn", "Zn", "Se", "Se", "Zn", "Zn", "Se", "Se", "Zn", "Zn", "Zn", "Zn", "Zn", "Zn", "Se", "Se", "Se", "Se", "Se", "Se", "Se", "Se", "Zn", "Zn", "Zn", "Zn", "Se", "Se", "Se", "Se", "Zn", "Zn", "Zn", "Zn", "Se", "Se", "Se", "Se", "Zn", "Zn", "Zn", "Zn", "Se", "Se", "Se", "Se", "Zn", "Zn", "Zn", "Zn", "Se", "Se", "Se", "Se", "Zn", "Zn", "Zn", "Zn", "Se", "Se", "Se", "Se", "Zn", "Zn", "Zn", "Zn", "Se", "Se", "Se", "Se", "Zn", "Zn", "Zn", "Zn", "Se", "Se", "Se", "Se", "Zn", "Zn", "Zn", "Zn", "Zn", "Zn", "Zn", "Zn", "Se", "Se", "Se", "Se", "Se", "Se", "Zn", "Zn", "Se", "Se", "Zn", "Pt", "Se", "Pt", "Pt", "Pt", "Pt", "Pt", "Pt", "Pt", "Pt", "V", "V", "V", "V", "V", "V", "V", "V", "V", "Pt", "Pt", "Pt", "Pt", "Pt", "Pt", "Pt", "Pt", "Pt", "Pt", "Pt", "Pt", "Pt", "Pt", "Pt", "Pt", "Pt", "Pt", "V", "V", "V", "V", "V", "V", "V", "V", "V", "Pt", "Pt", "Pt", "Pt", "Pt", "Pt", "Pt", "Pt", "Pt"], "cartesian_positions_angstrom": [[7.336, 6.179, -18.629], [4.65, 9.836, -18.629], [7.34, 9.834, -18.628], [4.655, 6.179, -18.631], [7.327, 2.316, -18.641], [4.663, 2.312, -18.644], [1.99, 6.165, -18.582], [1.988, 9.851, -18.569], [1.989, 2.33, -18.588], [0.575, 4.226, -17.425], [3.405, 4.225, -17.421], [6.0, 0.398, -17.386], [5.996, 4.237, -17.389], [5.989, 7.991, -17.32], [0.627, 0.454, -17.315], [3.344, 0.453, -17.316], [0.73, 7.985, -17.121], [3.257, 7.988, -17.121], [7.324, 9.948, -15.948], [4.657, 9.964, -15.95], [7.322, 6.003, -15.922], [4.67, 5.999, -15.922], [7.306, 2.379, -15.928], [4.683, 2.372, -15.93], [1.982, 10.124, -15.852], [1.987, 5.75, -15.869], [1.988, 2.558, -15.872], [6.02, 7.917, -14.66], [2.017, 7.917, -14.666], [0.43, 4.268, -14.456], [3.543, 4.263, -14.454], [0.131, 11.32, -14.048], [3.876, 11.333, -14.037], [6.014, 1.466, -13.878], [1.998, 1.444, -13.635], [6.012, 8.59, -12.088], [2.006, 8.591, -12.106], [3.994, 4.242, -12.04], [8.029, 4.246, -12.035], [-0.005, 9.946, -12.0], [4.016, 9.947, -12.0], [6.014, 2.886, -11.899], [2.004, 2.9, -11.67], [6.007, 7.103, -10.136], [2.003, 7.122, -10.137], [3.997, 5.715, -10.063], [8.021, 5.72, -10.061], [6.011, 1.402, -9.964], [2.004, 1.35, -9.852], [7.999, 11.307, -9.954], [4.025, 11.308, -9.954], [6.011, 8.46, -8.04], [2.004, 8.472, -8.037], [6.012, 2.856, -7.988], [2.005, 2.882, -7.951], [8.01, 4.291, -8.054], [4.012, 4.289, -8.053], [8.008, 9.873, -7.993], [4.013, 9.873, -7.993], [6.011, 7.084, -6.011], [6.011, 1.417, -6.011], [2.004, 7.084, -6.011], [2.004, 1.417, -6.011], [0.0, 0.0, -6.011], [0.0, 5.667, -6.011], [4.007, 0.0, -6.011], [4.007, 5.667, -6.011], [0.0, 9.918, -4.007], [0.0, 4.25, -4.007], [4.007, 9.918, -4.007], [4.007, 4.25, -4.007], [2.004, 2.834, -4.007], [2.004, 8.501, -4.007], [6.011, 2.834, -4.007], [6.011, 8.501, -4.007], [2.004, 1.417, -2.004], [2.004, 7.084, -2.004], [6.011, 1.417, -2.004], [6.011, 7.084, -2.004], [4.007, 5.667, -2.004], [4.007, 0.0, -2.004], [0.0, 5.667, -2.004], [0.0, 0.0, -2.004], [4.007, 4.25, 0.0], [4.007, 9.918, 0.0], [0.0, 4.25, 0.0], [0.0, 9.918, 0.0], [6.011, 8.501, 0.0], [6.011, 2.834, 0.0], [2.004, 8.501, 0.0], [2.004, 2.834, 0.0], [6.011, 7.084, 2.004], [6.011, 1.417, 2.004], [2.004, 7.084, 2.004], [2.004, 1.417, 2.004], [0.0, 0.0, 2.004], [0.0, 5.667, 2.004], [4.007, 0.0, 2.004], [4.007, 5.667, 2.004], [0.0, 9.918, 4.007], [0.0, 4.25, 4.007], [4.007, 9.918, 4.007], [4.007, 4.25, 4.007], [2.004, 2.834, 4.007], [2.004, 8.501, 4.007], [6.011, 2.834, 4.007], [6.011, 8.501, 4.007], [2.004, 1.417, 6.011], [2.004, 7.084, 6.011], [6.011, 1.417, 6.011], [6.011, 7.084, 6.011], [4.007, 5.667, 6.011], [4.007, 0.0, 6.011], [0.0, 5.667, 6.011], [0.0, 0.0, 6.011], [4.009, 4.26, 7.997], [8.014, 4.26, 7.998], [0.011, 9.888, 8.028], [3.995, 9.887, 8.027], [2.005, 2.863, 7.979], [6.012, 2.86, 7.987], [6.011, 8.495, 8.068], [2.003, 8.421, 8.054], [3.954, 5.809, 9.901], [0.06, 5.808, 9.903], [4.022, 11.384, 9.922], [8.006, 11.384, 9.926], [2.006, 1.413, 9.975], [6.013, 1.422, 9.976], [2.006, 7.197, 10.1], [6.014, 7.111, 10.174], [4.082, 4.154, 11.772], [7.94, 4.151, 11.77], [2.004, 2.769, 11.998], [6.011, 2.58, 12.183], [7.895, 10.69, 12.4], [4.139, 10.692, 12.398], [6.014, 7.034, 12.69], [2.01, 9.832, 13.366], [2.003, 7.213, 13.435], [2.012, 4.614, 13.972], [4.682, 1.215, 14.036], [4.624, 8.87, 14.021], [7.372, 4.961, 14.026], [4.666, 4.966, 14.025], [7.407, 8.863, 14.022], [7.35, 1.218, 14.037], [2.008, 1.366, 14.121], [6.018, 6.919, 15.42], [6.016, 3.085, 15.447], [6.021, 10.676, 15.462], [0.649, 6.887, 15.454], [3.37, 6.887, 15.452], [3.4, 3.054, 15.531], [3.296, 10.695, 15.537], [0.624, 3.054, 15.533], [0.72, 10.695, 15.535], [4.682, 5.011, 16.698], [7.35, 5.011, 16.697], [2.01, 8.761, 16.708], [2.009, 4.995, 16.708], [4.666, 8.774, 16.712], [7.366, 8.773, 16.714], [4.686, 1.201, 16.784], [7.348, 1.202, 16.784], [2.009, 1.226, 16.851], [3.345, 10.64, 18.312], [3.346, 6.878, 18.274], [3.352, 3.136, 18.297], [0.674, 10.638, 18.309], [0.673, 6.878, 18.272], [0.666, 3.139, 18.299], [6.016, 10.634, 18.293], [6.016, 6.885, 18.262], [6.017, 3.131, 18.287], [2.017, 8.76, 19.652], [2.012, 5.003, 19.636], [2.007, 1.219, 19.665], [7.347, 8.761, 19.636], [7.342, 5.005, 19.655], [7.351, 1.215, 19.653], [4.678, 8.766, 19.647], [4.689, 4.999, 19.651], [4.686, 1.217, 19.649], [3.35, 10.64, 21.018], [3.352, 6.884, 20.962], [3.348, 3.122, 21.009], [0.672, 10.624, 21.006], [0.672, 6.889, 20.957], [0.672, 3.127, 21.009], [6.009, 10.638, 21.007], [6.006, 6.89, 20.958], [6.012, 3.119, 21.006]]}, "structure_relaxed_in_r2scan": {"lattice_angstrom": [[8.015, 0.0, 0.0], [0.0, 11.334, 0.0], [2.696, -1.032, 41.114]], "species": ["Pt", "Pt", "Pt", "Pt", "Pt", "Pt", "Pt", "Pt", "Pt", "V", "V", "V", "V", "V", "V", "V", "V", "V", "Pt", "Pt", "Pt", "Pt", "Pt", "Pt", "Pt", "Pt", "Pt", "Se", "Se", "Zn", "Zn", "Zn", "Zn", "Se", "Se", "Zn", "Zn", "Se", "Se", "Se", "Se", "Zn", "Zn", "Se", "Se", "Zn", "Zn", "Se", "Se", "Zn", "Zn", "Zn", "Zn", "Zn", "Zn", "Se", "Se", "Se", "Se", "Se", "Se", "Se", "Se", "Zn", "Zn", "Zn", "Zn", "Se", "Se", "Se", "Se", "Zn", "Zn", "Zn", "Zn", "Se", "Se", "Se", "Se", "Zn", "Zn", "Zn", "Zn", "Se", "Se", "Se", "Se", "Zn", "Zn", "Zn", "Zn", "Se", "Se", "Se", "Se", "Zn", "Zn", "Zn", "Zn", "Se", "Se", "Se", "Se", "Zn", "Zn", "Zn", "Zn", "Se", "Se", "Se", "Se", "Zn", "Zn", "Zn", "Zn", "Se", "Se", "Se", "Se", "Zn", "Zn", "Zn", "Zn", "Zn", "Zn", "Zn", "Zn", "Se", "Se", "Se", "Se", "Se", "Se", "Zn", "Zn", "Se", "Se", "Zn", "Pt", "Se", "Pt", "Pt", "Pt", "Pt", "Pt", "Pt", "Pt", "Pt", "V", "V", "V", "V", "V", "V", "V", "V", "V", "Pt", "Pt", "Pt", "Pt", "Pt", "Pt", "Pt", "Pt", "Pt", "Pt", "Pt", "Pt", "Pt", "Pt", "Pt", "Pt", "Pt", "Pt", "V", "V", "V", "V", "V", "V", "V", "V", "V", "Pt", "Pt", "Pt", "Pt", "Pt", "Pt", "Pt", "Pt", "Pt"], "cartesian_positions_angstrom": [[7.328, 6.032, -18.678], [4.649, 9.858, -18.664], [7.345, 9.863, -18.671], [4.662, 6.035, -18.677], [7.325, 2.248, -18.558], [4.667, 2.246, -18.564], [1.99, 6.015, -18.61], [1.99, 9.878, -18.586], [1.989, 2.268, -18.525], [0.553, 4.176, -17.347], [3.428, 4.173, -17.35], [5.998, 0.318, -17.322], [5.993, 4.171, -17.268], [5.99, 7.943, -17.45], [0.671, 0.392, -17.231], [3.307, 0.391, -17.235], [0.703, 7.933, -17.363], [3.279, 7.936, -17.346], [7.328, 9.762, -15.997], [4.667, 9.78, -15.994], [7.322, 6.12, -15.988], [4.674, 6.107, -15.987], [7.322, 2.264, -15.872], [4.676, 2.258, -15.876], [1.989, 9.898, -15.857], [1.991, 5.804, -15.883], [1.991, 2.552, -15.829], [6.016, 7.931, -14.59], [2.057, 7.833, -14.449], [0.367, 4.286, -14.524], [3.617, 4.275, -14.523], [0.206, 11.223, -14.174], [3.789, 11.237, -14.167], [6.004, 1.435, -13.866], [1.993, 1.419, -13.6], [6.011, 8.636, -12.044], [2.007, 8.597, -12.046], [3.989, 4.288, -12.062], [8.024, 4.289, -12.061], [-0.002, 9.983, -11.995], [4.012, 9.988, -11.993], [6.007, 2.922, -11.918], [1.999, 2.926, -11.695], [6.009, 7.122, -10.108], [2.003, 7.129, -10.084], [4.0, 5.734, -10.068], [8.018, 5.736, -10.068], [6.012, 1.441, -9.969], [2.003, 1.387, -9.853], [7.996, 11.345, -9.973], [4.026, 11.348, -9.97], [6.01, 8.48, -8.032], [2.003, 8.498, -8.024], [6.011, 2.869, -7.99], [2.003, 2.897, -7.95], [8.009, 4.301, -8.051], [4.012, 4.3, -8.051], [8.006, 9.896, -7.997], [4.014, 9.896, -7.997], [6.011, 7.084, -6.011], [6.011, 1.417, -6.011], [2.004, 7.084, -6.011], [2.004, 1.417, -6.011], [0.0, 0.0, -6.011], [0.0, 5.667, -6.011], [4.007, 0.0, -6.011], [4.007, 5.667, -6.011], [0.0, 9.918, -4.007], [0.0, 4.25, -4.007], [4.007, 9.918, -4.007], [4.007, 4.25, -4.007], [2.004, 2.834, -4.007], [2.004, 8.501, -4.007], [6.011, 2.834, -4.007], [6.011, 8.501, -4.007], [2.004, 1.417, -2.004], [2.004, 7.084, -2.004], [6.011, 1.417, -2.004], [6.011, 7.084, -2.004], [4.007, 5.667, -2.004], [4.007, 0.0, -2.004], [0.0, 5.667, -2.004], [0.0, 0.0, -2.004], [4.007, 4.25, 0.0], [4.007, 9.918, 0.0], [0.0, 4.25, 0.0], [0.0, 9.918, 0.0], [6.011, 8.501, 0.0], [6.011, 2.834, 0.0], [2.004, 8.501, 0.0], [2.004, 2.834, 0.0], [6.011, 7.084, 2.004], [6.011, 1.417, 2.004], [2.004, 7.084, 2.004], [2.004, 1.417, 2.004], [0.0, 0.0, 2.004], [0.0, 5.667, 2.004], [4.007, 0.0, 2.004], [4.007, 5.667, 2.004], [0.0, 9.918, 4.007], [0.0, 4.25, 4.007], [4.007, 9.918, 4.007], [4.007, 4.25, 4.007], [2.004, 2.834, 4.007], [2.004, 8.501, 4.007], [6.011, 2.834, 4.007], [6.011, 8.501, 4.007], [2.004, 1.417, 6.011], [2.004, 7.084, 6.011], [6.011, 1.417, 6.011], [6.011, 7.084, 6.011], [4.007, 5.667, 6.011], [4.007, 0.0, 6.011], [0.0, 5.667, 6.011], [0.0, 0.0, 6.011], [4.02, 4.259, 7.995], [8.001, 4.258, 7.994], [0.007, 9.878, 8.018], [3.997, 9.879, 8.018], [2.003, 2.892, 7.967], [6.01, 2.834, 8.019], [6.009, 8.491, 8.067], [2.002, 8.42, 8.058], [3.958, 5.82, 9.912], [0.045, 5.823, 9.906], [4.019, 11.357, 9.93], [8.001, 11.356, 9.93], [2.002, 1.378, 9.92], [6.009, 1.383, 10.018], [2.002, 7.207, 10.099], [6.009, 7.139, 10.173], [4.065, 4.127, 11.72], [7.941, 4.129, 11.71], [1.987, 2.669, 11.956], [6.009, 2.565, 12.27], [8.079, 10.688, 12.487], [3.949, 10.693, 12.486], [6.014, 7.023, 12.694], [2.01, 9.544, 13.631], [2.01, 6.898, 13.441], [2.019, 4.366, 13.879], [4.684, 1.189, 14.078], [4.672, 8.876, 14.047], [7.392, 4.967, 13.993], [4.659, 4.969, 13.994], [7.361, 8.872, 14.046], [7.356, 1.196, 14.074], [2.012, 1.363, 14.15], [6.016, 6.918, 15.385], [6.023, 3.121, 15.428], [6.02, 10.708, 15.52], [0.58, 6.937, 15.412], [3.446, 6.933, 15.411], [3.399, 3.075, 15.542], [3.324, 10.724, 15.576], [0.628, 3.076, 15.542], [0.699, 10.723, 15.572], [4.68, 5.043, 16.667], [7.361, 5.046, 16.663], [2.014, 8.731, 16.624], [2.013, 5.072, 16.625], [4.671, 8.774, 16.74], [7.365, 8.776, 16.741], [4.698, 1.25, 16.802], [7.345, 1.25, 16.801], [2.012, 1.252, 16.867], [3.35, 10.643, 18.27], [3.346, 6.89, 18.294], [3.353, 3.205, 18.275], [0.68, 10.634, 18.267], [0.681, 6.895, 18.281], [0.674, 3.206, 18.272], [6.02, 10.642, 18.263], [6.018, 6.879, 18.304], [6.022, 3.208, 18.264], [2.04, 8.791, 19.651], [2.006, 5.024, 19.666], [2.004, 1.249, 19.582], [7.347, 8.796, 19.63], [7.352, 5.026, 19.674], [7.372, 1.243, 19.573], [4.67, 8.793, 19.641], [4.696, 5.013, 19.668], [4.678, 1.257, 19.576], [3.359, 10.745, 20.962], [3.364, 6.911, 20.996], [3.347, 3.082, 20.974], [0.677, 10.711, 20.959], [0.678, 6.928, 20.974], [0.676, 3.082, 20.964], [6.012, 10.747, 20.951], [6.006, 6.922, 20.996], [6.022, 3.074, 20.964]]}}, {"contact_face": "(001)", "contact_strains_percent": [-0.4, -1.8], "area_angstrom2": 90.8, "formula": "Pt54Se53V27Zn51", "electron_barrier_eV": 0.85, "hole_barrier_eV": 1.44, "interface_energy_J_per_m2": 1.47, "rough_electron_barriers_at_the_semiconductors_upper_and_lower_faces_from_the_field_in_its_middle_eV": [0.91, 0.8], "k_mesh": [4, 2, 1], "largest_force_eV_per_angstrom": 0.086, "relaxation_settled": true, "thickest_mixed_layer_angstrom": 0.0, "contact_atoms": 81, "contact_atoms_over_3.6_angstrom_from_the_semiconductors": 52, "structure_from_the_learned_potential": {"lattice_angstrom": [[8.015, 0.0, 0.0], [0.0, 11.334, 0.0], [2.42, -2.014, 39.376]], "species": ["Pt", "Pt", "Pt", "Pt", "Pt", "Pt", "Pt", "Pt", "Pt", "V", "V", "V", "V", "V", "V", "V", "V", "V", "Pt", "Pt", "Pt", "Pt", "Pt", "Pt", "Pt", "Pt", "Pt", "Zn", "Se", "Zn", "Se", "Zn", "Zn", "Se", "Se", "Se", "Se", "Se", "Se", "Zn", "Zn", "Zn", "Zn", "Zn", "Zn", "Zn", "Zn", "Se", "Se", "Se", "Se", "Se", "Se", "Se", "Se", "Zn", "Zn", "Zn", "Zn", "Se", "Se", "Se", "Se", "Zn", "Zn", "Zn", "Zn", "Se", "Se", "Se", "Se", "Zn", "Zn", "Zn", "Zn", "Se", "Se", "Se", "Se", "Zn", "Zn", "Zn", "Zn", "Se", "Se", "Se", "Se", "Zn", "Zn", "Zn", "Zn", "Se", "Se", "Se", "Se", "Zn", "Zn", "Zn", "Zn", "Se", "Se", "Se", "Se", "Zn", "Zn", "Zn", "Zn", "Se", "Se", "Se", "Se", "Zn", "Zn", "Zn", "Zn", "Zn", "Zn", "Zn", "Zn", "Se", "Se", "Se", "Se", "Se", "Se", "Se", "Zn", "Zn", "Zn", "Se", "Se", "Pt", "Pt", "Pt", "Pt", "Pt", "Pt", "Pt", "Pt", "Pt", "V", "V", "V", "V", "V", "V", "V", "V", "V", "Pt", "Pt", "Pt", "Pt", "Pt", "Pt", "Pt", "Pt", "Pt", "Pt", "Pt", "Pt", "Pt", "Pt", "Pt", "Pt", "Pt", "Pt", "V", "V", "V", "V", "V", "V", "V", "V", "V", "Pt", "Pt", "Pt", "Pt", "Pt", "Pt", "Pt", "Pt", "Pt"], "cartesian_positions_angstrom": [[5.345, 7.712, -16.782], [3.56, 1.421, -16.724], [1.767, 6.448, -16.712], [0.903, 8.978, -16.708], [7.162, 2.707, -16.698], [4.46, 10.245, -16.697], [6.254, 5.205, -16.67], [8.034, 11.509, -16.663], [2.649, 3.942, -16.656], [6.659, 9.582, -15.473], [4.015, 5.861, -15.447], [3.134, 8.33, -15.44], [2.244, 10.875, -15.423], [1.356, 2.044, -15.409], [7.578, 7.07, -15.412], [4.884, 3.288, -15.417], [5.827, 0.835, -15.397], [0.436, 4.593, -15.321], [5.413, 7.736, -14.08], [0.893, 8.972, -14.057], [4.455, 10.238, -14.058], [3.611, 1.416, -13.999], [1.891, 6.509, -13.987], [7.13, 2.624, -13.99], [6.137, 5.166, -13.96], [8.037, 11.443, -13.952], [2.756, 3.961, -13.944], [1.417, 1.972, -12.635], [0.357, 4.875, -12.622], [5.375, 2.176, -12.242], [4.432, 4.49, -12.155], [2.227, 8.19, -12.04], [6.072, 8.537, -11.817], [0.036, 9.971, -11.883], [3.999, 9.84, -11.698], [1.956, 1.563, -10.162], [5.984, 1.401, -10.006], [6.108, 7.03, -9.946], [2.068, 7.022, -9.951], [0.083, 5.656, -10.059], [4.086, 5.669, -10.014], [3.916, 11.469, -9.89], [0.045, 11.448, -9.878], [1.986, 2.84, -8.028], [5.992, 2.835, -8.009], [6.029, 8.507, -7.986], [2.021, 8.5, -7.982], [8.002, 4.24, -8.067], [4.002, 4.24, -8.031], [0.02, 9.914, -8.003], [4.005, 9.919, -8.001], [6.011, 7.084, -6.011], [6.011, 1.417, -6.011], [2.004, 7.084, -6.011], [2.004, 1.417, -6.011], [0.0, 0.0, -6.011], [0.0, 5.667, -6.011], [4.007, 0.0, -6.011], [4.007, 5.667, -6.011], [0.0, 9.918, -4.007], [0.0, 4.25, -4.007], [4.007, 9.918, -4.007], [4.007, 4.25, -4.007], [2.004, 2.834, -4.007], [2.004, 8.501, -4.007], [6.011, 2.834, -4.007], [6.011, 8.501, -4.007], [2.004, 1.417, -2.004], [2.004, 7.084, -2.004], [6.011, 1.417, -2.004], [6.011, 7.084, -2.004], [4.007, 5.667, -2.004], [4.007, 0.0, -2.004], [0.0, 5.667, -2.004], [0.0, 0.0, -2.004], [4.007, 4.25, 0.0], [4.007, 9.918, 0.0], [0.0, 4.25, 0.0], [0.0, 9.918, 0.0], [6.011, 8.501, 0.0], [6.011, 2.834, 0.0], [2.004, 8.501, 0.0], [2.004, 2.834, 0.0], [6.011, 7.084, 2.004], [6.011, 1.417, 2.004], [2.004, 7.084, 2.004], [2.004, 1.417, 2.004], [0.0, 0.0, 2.004], [0.0, 5.667, 2.004], [4.007, 0.0, 2.004], [4.007, 5.667, 2.004], [0.0, 9.918, 4.007], [0.0, 4.25, 4.007], [4.007, 9.918, 4.007], [4.007, 4.25, 4.007], [2.004, 2.834, 4.007], [2.004, 8.501, 4.007], [6.011, 2.834, 4.007], [6.011, 8.501, 4.007], [2.004, 1.417, 6.011], [2.004, 7.084, 6.011], [6.011, 1.417, 6.011], [6.011, 7.084, 6.011], [4.007, 5.667, 6.011], [4.007, 0.0, 6.011], [0.0, 5.667, 6.011], [0.0, 0.0, 6.011], [4.004, 4.226, 7.98], [8.016, 9.871, 8.012], [3.989, 9.912, 8.021], [0.011, 4.265, 8.042], [6.025, 2.853, 7.994], [2.0, 2.846, 7.995], [5.971, 8.49, 8.032], [2.023, 8.416, 8.072], [8.021, 0.245, 9.667], [3.904, 5.79, 9.829], [3.996, 11.345, 9.988], [0.14, 5.782, 9.986], [6.012, 7.024, 10.0], [5.993, 1.437, 10.019], [2.025, 1.441, 10.045], [2.035, 7.232, 10.163], [4.002, 4.245, 11.793], [4.18, 10.026, 12.067], [7.936, 4.331, 12.037], [6.008, 2.835, 12.068], [5.084, 7.752, 12.114], [2.485, 2.436, 12.282], [7.715, 0.293, 13.113], [0.726, 8.436, 13.172], [5.602, 10.618, 14.088], [2.77, 9.652, 14.12], [1.932, 0.864, 14.144], [0.845, 3.304, 14.159], [6.482, 8.037, 14.165], [7.639, 5.607, 14.17], [3.639, 7.072, 14.199], [4.907, 1.913, 14.21], [4.176, 4.482, 14.24], [0.187, 10.114, 15.179], [7.308, 1.309, 15.339], [1.119, 7.584, 15.405], [6.401, 3.752, 15.57], [1.992, 5.169, 15.591], [5.538, 6.281, 15.726], [2.885, 2.604, 15.731], [4.651, 8.842, 15.793], [3.754, 11.414, 15.793], [6.12, 10.782, 16.765], [2.305, 9.466, 16.79], [0.598, 3.169, 16.819], [1.415, 0.626, 16.819], [7.8, 5.736, 16.828], [6.982, 8.275, 16.845], [4.206, 4.451, 16.917], [3.277, 6.976, 16.938], [5.144, 1.927, 16.941], [4.679, 8.889, 18.402], [1.083, 7.598, 18.477], [5.576, 6.371, 18.411], [3.738, 11.357, 18.401], [0.2, 10.123, 18.494], [2.83, 2.531, 18.402], [7.332, 1.31, 18.487], [1.948, 5.056, 18.416], [6.462, 3.846, 18.427], [2.433, 9.48, 19.787], [6.877, 8.244, 19.78], [3.322, 6.963, 19.766], [1.538, 0.666, 19.801], [5.986, 10.758, 19.8], [0.642, 3.187, 19.801], [5.09, 1.932, 19.78], [7.769, 5.715, 19.79], [4.208, 4.448, 19.773], [4.648, 8.852, 21.132], [1.103, 7.608, 21.156], [5.532, 6.335, 21.124], [3.764, 11.376, 21.129], [0.217, 10.126, 21.174], [2.874, 2.562, 21.114], [7.322, 1.306, 21.177], [1.987, 5.078, 21.122], [6.418, 3.806, 21.138]]}, "structure_relaxed_in_r2scan": {"lattice_angstrom": [[8.015, 0.0, 0.0], [0.0, 11.334, 0.0], [2.435, -1.972, 39.345]], "species": ["Pt", "Pt", "Pt", "Pt", "Pt", "Pt", "Pt", "Pt", "Pt", "V", "V", "V", "V", "V", "V", "V", "V", "V", "Pt", "Pt", "Pt", "Pt", "Pt", "Pt", "Pt", "Pt", "Pt", "Zn", "Se", "Zn", "Se", "Zn", "Zn", "Se", "Se", "Se", "Se", "Se", "Se", "Zn", "Zn", "Zn", "Zn", "Zn", "Zn", "Zn", "Zn", "Se", "Se", "Se", "Se", "Se", "Se", "Se", "Se", "Zn", "Zn", "Zn", "Zn", "Se", "Se", "Se", "Se", "Zn", "Zn", "Zn", "Zn", "Se", "Se", "Se", "Se", "Zn", "Zn", "Zn", "Zn", "Se", "Se", "Se", "Se", "Zn", "Zn", "Zn", "Zn", "Se", "Se", "Se", "Se", "Zn", "Zn", "Zn", "Zn", "Se", "Se", "Se", "Se", "Zn", "Zn", "Zn", "Zn", "Se", "Se", "Se", "Se", "Zn", "Zn", "Zn", "Zn", "Se", "Se", "Se", "Se", "Zn", "Zn", "Zn", "Zn", "Zn", "Zn", "Zn", "Zn", "Se", "Se", "Se", "Se", "Se", "Se", "Se", "Zn", "Zn", "Zn", "Se", "Se", "Pt", "Pt", "Pt", "Pt", "Pt", "Pt", "Pt", "Pt", "Pt", "V", "V", "V", "V", "V", "V", "V", "V", "V", "Pt", "Pt", "Pt", "Pt", "Pt", "Pt", "Pt", "Pt", "Pt", "Pt", "Pt", "Pt", "Pt", "Pt", "Pt", "Pt", "Pt", "Pt", "V", "V", "V", "V", "V", "V", "V", "V", "V", "Pt", "Pt", "Pt", "Pt", "Pt", "Pt", "Pt", "Pt", "Pt"], "cartesian_positions_angstrom": [[5.324, 7.694, -16.798], [3.552, 1.395, -16.724], [1.76, 6.43, -16.715], [0.895, 8.957, -16.683], [7.131, 2.682, -16.695], [4.44, 10.221, -16.694], [6.234, 5.186, -16.674], [7.993, 11.482, -16.655], [2.645, 3.91, -16.643], [6.633, 9.543, -15.466], [3.993, 5.842, -15.426], [3.127, 8.3, -15.412], [2.213, 10.87, -15.42], [1.347, 1.986, -15.417], [7.546, 7.085, -15.423], [4.88, 3.241, -15.393], [5.796, 0.845, -15.351], [0.43, 4.584, -15.36], [5.407, 7.723, -14.102], [0.865, 8.964, -14.02], [4.41, 10.207, -14.028], [3.564, 1.382, -14.019], [1.853, 6.475, -14.031], [7.164, 2.656, -13.995], [6.14, 5.169, -13.983], [8.01, 11.442, -13.958], [2.714, 3.946, -13.95], [1.433, 1.906, -12.634], [0.36, 4.8, -12.602], [5.342, 2.108, -12.321], [4.44, 4.477, -12.177], [2.457, 8.056, -12.18], [6.132, 8.499, -11.88], [0.02, 10.031, -11.893], [4.046, 9.832, -11.652], [1.944, 1.579, -10.137], [5.98, 1.424, -10.02], [6.13, 7.031, -9.951], [2.089, 7.038, -9.976], [0.112, 5.65, -10.078], [4.1, 5.665, -10.038], [3.906, 11.489, -9.88], [0.038, 11.457, -9.856], [1.989, 2.861, -8.02], [5.995, 2.843, -8.024], [6.031, 8.506, -8.004], [2.032, 8.496, -8.007], [8.006, 4.251, -8.056], [4.008, 4.25, -8.027], [0.025, 9.908, -7.989], [4.012, 9.92, -7.988], [6.011, 7.084, -6.011], [6.011, 1.417, -6.011], [2.004, 7.084, -6.011], [2.004, 1.417, -6.011], [0.0, 0.0, -6.011], [0.0, 5.667, -6.011], [4.007, 0.0, -6.011], [4.007, 5.667, -6.011], [0.0, 9.918, -4.007], [0.0, 4.25, -4.007], [4.007, 9.918, -4.007], [4.007, 4.25, -4.007], [2.004, 2.834, -4.007], [2.004, 8.501, -4.007], [6.011, 2.834, -4.007], [6.011, 8.501, -4.007], [2.004, 1.417, -2.004], [2.004, 7.084, -2.004], [6.011, 1.417, -2.004], [6.011, 7.084, -2.004], [4.007, 5.667, -2.004], [4.007, 0.0, -2.004], [0.0, 5.667, -2.004], [0.0, 0.0, -2.004], [4.007, 4.25, 0.0], [4.007, 9.918, 0.0], [0.0, 4.25, 0.0], [0.0, 9.918, 0.0], [6.011, 8.501, 0.0], [6.011, 2.834, 0.0], [2.004, 8.501, 0.0], [2.004, 2.834, 0.0], [6.011, 7.084, 2.004], [6.011, 1.417, 2.004], [2.004, 7.084, 2.004], [2.004, 1.417, 2.004], [0.0, 0.0, 2.004], [0.0, 5.667, 2.004], [4.007, 0.0, 2.004], [4.007, 5.667, 2.004], [0.0, 9.918, 4.007], [0.0, 4.25, 4.007], [4.007, 9.918, 4.007], [4.007, 4.25, 4.007], [2.004, 2.834, 4.007], [2.004, 8.501, 4.007], [6.011, 2.834, 4.007], [6.011, 8.501, 4.007], [2.004, 1.417, 6.011], [2.004, 7.084, 6.011], [6.011, 1.417, 6.011], [6.011, 7.084, 6.011], [4.007, 5.667, 6.011], [4.007, 0.0, 6.011], [0.0, 5.667, 6.011], [0.0, 0.0, 6.011], [4.014, 4.226, 7.974], [8.003, 9.89, 8.009], [4.0, 9.924, 8.025], [0.0, 4.253, 8.032], [6.019, 2.834, 8.023], [2.005, 2.848, 8.01], [5.97, 8.484, 8.064], [2.018, 8.468, 8.025], [8.012, 0.26, 9.685], [3.947, 5.836, 9.796], [4.001, 11.3, 10.048], [0.117, 5.773, 9.979], [6.021, 7.087, 10.083], [5.977, 1.428, 10.052], [2.037, 1.427, 10.033], [2.027, 7.216, 10.04], [3.936, 4.319, 11.78], [4.125, 10.044, 12.186], [7.863, 4.296, 12.03], [5.899, 2.844, 12.113], [5.114, 7.777, 12.312], [2.484, 2.462, 12.264], [7.897, 0.048, 13.203], [1.039, 7.683, 13.129], [5.64, 10.639, 14.142], [2.589, 9.604, 14.191], [2.043, 0.892, 14.122], [0.83, 3.287, 14.146], [6.717, 8.151, 14.223], [7.658, 5.627, 14.16], [3.452, 7.032, 14.223], [4.961, 1.919, 14.251], [4.191, 4.492, 14.233], [0.179, 10.197, 15.396], [7.296, 1.307, 15.35], [1.094, 7.611, 15.524], [6.4, 3.764, 15.576], [1.983, 5.101, 15.645], [5.524, 6.398, 15.627], [2.896, 2.625, 15.732], [4.67, 8.792, 15.697], [3.763, 11.392, 15.759], [6.067, 10.793, 16.825], [2.36, 9.49, 16.867], [0.591, 3.156, 16.816], [1.454, 0.651, 16.835], [7.766, 5.726, 16.833], [6.936, 8.285, 16.902], [4.237, 4.476, 16.917], [3.276, 6.975, 16.942], [5.145, 1.949, 16.961], [4.665, 8.893, 18.4], [1.071, 7.604, 18.462], [5.577, 6.381, 18.404], [3.749, 11.383, 18.407], [0.199, 10.145, 18.476], [2.838, 2.556, 18.412], [7.338, 1.321, 18.486], [1.938, 5.066, 18.395], [6.471, 3.852, 18.427], [2.422, 9.504, 19.762], [6.876, 8.263, 19.772], [3.318, 6.971, 19.732], [1.545, 0.697, 19.814], [5.984, 10.759, 19.797], [0.646, 3.19, 19.806], [5.095, 1.944, 19.759], [7.766, 5.729, 19.789], [4.21, 4.472, 19.758], [4.635, 8.868, 21.117], [1.112, 7.626, 21.139], [5.525, 6.354, 21.101], [3.767, 11.392, 21.118], [0.213, 10.144, 21.153], [2.88, 2.582, 21.124], [7.316, 1.321, 21.163], [1.995, 5.101, 21.099], [6.408, 3.82, 21.121]]}}, {"contact_face": "(112)", "contact_strains_percent": [2.7, 0.1], "area_angstrom2": 90.8, "formula": "Pt54Se52V27Zn52", "electron_barrier_eV": 0.93, "hole_barrier_eV": 1.36, "interface_energy_J_per_m2": 1.58, "k_mesh": [4, 4, 1], "largest_force_eV_per_angstrom": 0.083, "relaxation_settled": true, "thickest_mixed_layer_angstrom": 0.6, "contact_atoms": 81, "contact_atoms_over_3.6_angstrom_from_the_semiconductors": 48, "structure_from_the_learned_potential": {"lattice_angstrom": [[8.015, 5.667, 0.0], [-8.015, 5.667, 0.0], [2.42, 2.397, 39.27]], "species": ["Pt", "Pt", "Pt", "Pt", "V", "V", "V", "V", "Pt", "Pt", "Pt", "Pt", "Pt", "Pt", "Pt", "Pt", "V", "V", "V", "Zn", "Pt", "Pt", "Pt", "Zn", "Zn", "Se", "Se", "Zn", "Se", "Se", "Se", "Se", "Se", "Zn", "Zn", "Se", "Zn", "Zn", "Zn", "Zn", "Zn", "Zn", "Se", "Se", "Se", "Se", "Se", "Se", "Se", "Se", "Zn", "Zn", "Zn", "Zn", "Se", "Se", "Se", "Se", "Zn", "Zn", "Zn", "Zn", "Se", "Se", "Se", "Se", "Zn", "Zn", "Zn", "Zn", "Se", "Se", "Se", "Se", "Zn", "Zn", "Zn", "Zn", "Se", "Se", "Se", "Se", "Zn", "Zn", "Zn", "Zn", "Se", "Se", "Se", "Se", "Zn", "Zn", "Zn", "Zn", "Se", "Se", "Se", "Se", "Zn", "Zn", "Zn", "Zn", "Se", "Se", "Se", "Se", "Zn", "Zn", "Zn", "Zn", "Zn", "Zn", "Se", "Zn", "Zn", "Se", "Se", "Se", "Se", "Se", "Se", "Zn", "Se", "Zn", "Zn", "Zn", "Pt", "Pt", "Pt", "V", "V", "V", "V", "Pt", "Pt", "Pt", "Pt", "Pt", "Pt", "Pt", "Pt", "V", "V", "V", "V", "Pt", "Pt", "Pt", "Pt", "Pt", "Pt", "Pt", "Pt", "V", "V", "V", "V", "Pt", "Pt", "Pt", "Pt", "Pt", "Pt", "Pt", "Pt", "V", "V", "V", "V", "Pt", "Pt", "Pt", "Pt", "Pt", "Pt", "Pt", "Pt", "V", "V", "V", "V", "Pt", "Pt", "Pt", "Pt"], "cartesian_positions_angstrom": [[3.376, 6.71, -16.387], [-0.664, 3.938, -16.321], [-2.66, 8.105, -16.267], [-6.634, 5.298, -16.237], [1.485, 2.297, -15.707], [5.428, 5.103, -15.726], [-0.525, 6.558, -15.731], [-4.532, 3.641, -15.719], [-0.463, 9.305, -15.09], [-2.432, 2.044, -15.032], [1.556, 4.934, -15.037], [-4.556, 6.338, -14.943], [1.654, 7.647, -14.484], [-2.348, 4.761, -14.309], [3.674, 3.319, -14.228], [-0.088, 0.781, -14.16], [3.761, 6.066, -13.95], [-0.244, 3.339, -13.929], [1.764, 10.218, -13.785], [-2.143, 7.571, -13.756], [-0.151, 6.066, -13.202], [3.834, 8.498, -13.16], [5.977, 4.565, -13.155], [1.941, 1.832, -12.901], [6.04, 7.192, -12.5], [-4.171, 5.197, -12.477], [3.763, 4.56, -12.048], [1.536, 7.795, -12.024], [0.143, 9.919, -11.899], [0.054, 4.04, -11.731], [-1.965, 7.235, -10.208], [-6.0, 7.189, -10.207], [6.029, 7.032, -10.032], [0.106, 11.39, -9.92], [-3.948, 5.936, -9.906], [1.983, 6.99, -9.834], [-0.144, 5.742, -9.836], [4.042, 5.696, -9.773], [-1.97, 8.416, -8.08], [1.985, 2.799, -8.075], [-2.025, 2.839, -8.023], [2.003, 8.567, -7.959], [-4.002, 4.289, -8.086], [-0.008, 9.92, -7.989], [-0.018, 4.206, -7.966], [4.02, 4.159, -7.951], [2.004, 7.084, -6.011], [-2.004, 7.084, -6.011], [-2.004, 1.417, -6.011], [2.004, 1.417, -6.011], [-4.007, 5.667, -6.011], [0.0, 0.0, -6.011], [0.0, 5.667, -6.011], [4.007, 5.667, -6.011], [-4.007, 4.25, -4.007], [0.0, 9.918, -4.007], [0.0, 4.25, -4.007], [4.007, 4.25, -4.007], [-2.004, 8.501, -4.007], [2.004, 2.834, -4.007], [2.004, 8.501, -4.007], [-2.004, 2.834, -4.007], [-2.004, 7.084, -2.004], [2.004, 1.417, -2.004], [2.004, 7.084, -2.004], [-2.004, 1.417, -2.004], [0.0, 0.0, -2.004], [4.007, 5.667, -2.004], [-4.007, 5.667, -2.004], [0.0, 5.667, -2.004], [0.0, 9.918, 0.0], [4.007, 4.25, 0.0], [-4.007, 4.25, 0.0], [0.0, 4.25, 0.0], [2.004, 2.834, 0.0], [-2.004, 2.834, 0.0], [-2.004, 8.501, 0.0], [2.004, 8.501, 0.0], [2.004, 1.417, 2.004], [-2.004, 1.417, 2.004], [-2.004, 7.084, 2.004], [2.004, 7.084, 2.004], [4.007, 5.667, 2.004], [0.0, 5.667, 2.004], [0.0, 0.0, 2.004], [-4.007, 5.667, 2.004], [4.007, 4.25, 4.007], [0.0, 4.25, 4.007], [0.0, 9.918, 4.007], [-4.007, 4.25, 4.007], [-2.004, 2.834, 4.007], [2.004, 8.501, 4.007], [2.004, 2.834, 4.007], [-2.004, 8.501, 4.007], [-2.004, 1.417, 6.011], [2.004, 7.084, 6.011], [2.004, 1.417, 6.011], [-2.004, 7.084, 6.011], [0.0, 5.667, 6.011], [-4.007, 5.667, 6.011], [4.007, 5.667, 6.011], [0.0, 0.0, 6.011], [-0.013, 9.87, 7.951], [4.037, 4.232, 7.983], [-4.006, 4.241, 8.038], [-0.034, 4.251, 8.033], [1.999, 2.918, 7.937], [-1.992, 8.447, 8.032], [-2.028, 2.804, 8.055], [1.998, 8.472, 8.066], [3.991, 5.805, 9.804], [0.051, 11.339, 9.87], [-5.991, 7.088, 9.875], [0.073, 5.78, 9.914], [-3.991, 5.698, 10.014], [6.052, 7.052, 10.109], [-1.979, 7.116, 10.112], [2.011, 7.162, 10.157], [0.472, 9.726, 11.709], [3.416, 4.695, 11.941], [-4.216, 4.28, 12.033], [-1.747, 8.712, 12.069], [0.073, 4.244, 12.132], [1.842, 1.84, 12.208], [5.798, 7.379, 12.597], [1.859, 7.025, 13.13], [-2.112, 4.314, 13.296], [7.867, 5.828, 13.293], [-3.986, 8.381, 13.339], [2.063, 9.911, 13.834], [4.066, 5.465, 14.099], [0.022, 2.708, 14.111], [-2.043, 6.962, 14.178], [3.935, 8.018, 14.307], [0.153, 5.406, 14.349], [-1.862, 9.614, 14.524], [-5.882, 6.734, 14.544], [0.3, 8.064, 15.033], [6.245, 6.703, 15.168], [2.273, 3.793, 15.188], [-3.715, 5.182, 15.196], [0.317, 10.736, 15.833], [2.36, 6.461, 15.845], [-3.637, 7.854, 15.87], [-1.596, 3.644, 15.863], [2.414, 9.13, 16.334], [-1.497, 6.273, 16.467], [4.451, 4.846, 16.507], [0.439, 2.018, 16.504], [-5.342, 6.149, 17.165], [-1.325, 8.978, 17.151], [0.653, 4.751, 17.123], [4.642, 7.616, 17.11], [6.736, 5.993, 17.773], [2.758, 3.155, 17.786], [-3.241, 4.587, 17.727], [0.788, 7.428, 17.696], [-3.191, 7.236, 18.407], [0.804, 10.089, 18.359], [2.81, 5.84, 18.387], [-1.207, 2.994, 18.388], [1.052, 1.469, 19.119], [5.048, 4.285, 19.133], [-0.951, 5.726, 19.106], [3.02, 8.591, 19.04], [5.102, 6.993, 19.704], [1.128, 4.157, 19.72], [-4.904, 5.573, 19.695], [-0.887, 8.405, 19.719], [3.194, 2.555, 20.351], [7.19, 5.406, 20.334], [1.187, 6.846, 20.293], [-2.837, 4.0, 20.272], [-0.572, 2.473, 21.011], [3.416, 5.305, 21.053], [-2.588, 6.712, 21.051], [1.394, 9.555, 21.02], [3.524, 7.966, 21.583], [-0.504, 5.147, 21.658], [-6.559, 6.556, 21.682], [-2.537, 9.388, 21.742], [1.589, 3.545, 22.29], [5.6, 6.373, 22.309], [-0.456, 7.811, 22.28], [-4.467, 4.984, 22.212]]}, "structure_relaxed_in_r2scan": {"lattice_angstrom": [[8.015, 5.667, 0.0], [-8.015, 5.667, 0.0], [2.43, 2.399, 39.258]], "species": ["Pt", "Pt", "Pt", "Pt", "V", "V", "V", "V", "Pt", "Pt", "Pt", "Pt", "Pt", "Pt", "Pt", "Pt", "V", "V", "V", "Zn", "Pt", "Pt", "Pt", "Zn", "Zn", "Se", "Se", "Zn", "Se", "Se", "Se", "Se", "Se", "Zn", "Zn", "Se", "Zn", "Zn", "Zn", "Zn", "Zn", "Zn", "Se", "Se", "Se", "Se", "Se", "Se", "Se", "Se", "Zn", "Zn", "Zn", "Zn", "Se", "Se", "Se", "Se", "Zn", "Zn", "Zn", "Zn", "Se", "Se", "Se", "Se", "Zn", "Zn", "Zn", "Zn", "Se", "Se", "Se", "Se", "Zn", "Zn", "Zn", "Zn", "Se", "Se", "Se", "Se", "Zn", "Zn", "Zn", "Zn", "Se", "Se", "Se", "Se", "Zn", "Zn", "Zn", "Zn", "Se", "Se", "Se", "Se", "Zn", "Zn", "Zn", "Zn", "Se", "Se", "Se", "Se", "Zn", "Zn", "Zn", "Zn", "Zn", "Zn", "Se", "Zn", "Zn", "Se", "Se", "Se", "Se", "Se", "Se", "Zn", "Se", "Zn", "Zn", "Zn", "Pt", "Pt", "Pt", "V", "V", "V", "V", "Pt", "Pt", "Pt", "Pt", "Pt", "Pt", "Pt", "Pt", "V", "V", "V", "V", "Pt", "Pt", "Pt", "Pt", "Pt", "Pt", "Pt", "Pt", "V", "V", "V", "V", "Pt", "Pt", "Pt", "Pt", "Pt", "Pt", "Pt", "Pt", "V", "V", "V", "V", "Pt", "Pt", "Pt", "Pt", "Pt", "Pt", "Pt", "Pt", "V", "V", "V", "V", "Pt", "Pt", "Pt", "Pt"], "cartesian_positions_angstrom": [[3.384, 6.727, -16.369], [-0.66, 3.906, -16.325], [-2.661, 8.084, -16.285], [-6.632, 5.282, -16.231], [1.498, 2.291, -15.701], [5.417, 5.063, -15.773], [-0.517, 6.519, -15.732], [-4.501, 3.633, -15.703], [-0.462, 9.291, -15.1], [-2.415, 2.017, -15.02], [1.566, 4.932, -15.048], [-4.543, 6.314, -14.961], [1.631, 7.634, -14.488], [-2.331, 4.756, -14.321], [3.664, 3.325, -14.275], [-0.044, 0.797, -14.128], [3.738, 6.028, -13.936], [-0.224, 3.366, -13.926], [1.778, 10.187, -13.794], [-2.166, 7.552, -13.784], [-0.149, 6.051, -13.182], [3.813, 8.478, -13.156], [5.95, 4.617, -13.238], [1.969, 1.839, -12.917], [6.048, 7.242, -12.481], [-4.177, 5.192, -12.476], [3.796, 4.539, -12.019], [1.542, 7.798, -12.025], [0.1, 9.956, -11.931], [-0.039, 4.0, -11.693], [-1.973, 7.24, -10.185], [-5.992, 7.203, -10.195], [6.03, 7.028, -10.009], [0.112, 11.396, -9.934], [-3.951, 5.936, -9.896], [1.967, 6.998, -9.824], [-0.148, 5.737, -9.851], [4.036, 5.702, -9.776], [-1.968, 8.429, -8.08], [1.983, 2.805, -8.077], [-2.021, 2.838, -8.029], [1.999, 8.575, -7.961], [-3.999, 4.289, -8.075], [-0.004, 9.929, -7.989], [-0.019, 4.214, -7.959], [4.017, 4.166, -7.943], [2.004, 7.084, -6.011], [-2.004, 7.084, -6.011], [-2.004, 1.417, -6.011], [2.004, 1.417, -6.011], [-4.007, 5.667, -6.011], [0.0, 0.0, -6.011], [0.0, 5.667, -6.011], [4.007, 5.667, -6.011], [-4.007, 4.25, -4.007], [0.0, 9.918, -4.007], [0.0, 4.25, -4.007], [4.007, 4.25, -4.007], [-2.004, 8.501, -4.007], [2.004, 2.834, -4.007], [2.004, 8.501, -4.007], [-2.004, 2.834, -4.007], [-2.004, 7.084, -2.004], [2.004, 1.417, -2.004], [2.004, 7.084, -2.004], [-2.004, 1.417, -2.004], [0.0, 0.0, -2.004], [4.007, 5.667, -2.004], [-4.007, 5.667, -2.004], [0.0, 5.667, -2.004], [0.0, 9.918, 0.0], [4.007, 4.25, 0.0], [-4.007, 4.25, 0.0], [0.0, 4.25, 0.0], [2.004, 2.834, 0.0], [-2.004, 2.834, 0.0], [-2.004, 8.501, 0.0], [2.004, 8.501, 0.0], [2.004, 1.417, 2.004], [-2.004, 1.417, 2.004], [-2.004, 7.084, 2.004], [2.004, 7.084, 2.004], [4.007, 5.667, 2.004], [0.0, 5.667, 2.004], [0.0, 0.0, 2.004], [-4.007, 5.667, 2.004], [4.007, 4.25, 4.007], [0.0, 4.25, 4.007], [0.0, 9.918, 4.007], [-4.007, 4.25, 4.007], [-2.004, 2.834, 4.007], [2.004, 8.501, 4.007], [2.004, 2.834, 4.007], [-2.004, 8.501, 4.007], [-2.004, 1.417, 6.011], [2.004, 7.084, 6.011], [2.004, 1.417, 6.011], [-2.004, 7.084, 6.011], [0.0, 5.667, 6.011], [-4.007, 5.667, 6.011], [4.007, 5.667, 6.011], [0.0, 0.0, 6.011], [-0.013, 9.878, 7.944], [4.035, 4.232, 7.975], [-4.001, 4.247, 8.036], [-0.027, 4.255, 8.03], [1.999, 2.908, 7.96], [-1.99, 8.45, 8.039], [-2.022, 2.812, 8.061], [1.998, 8.484, 8.063], [3.989, 5.813, 9.8], [0.054, 11.324, 9.895], [-5.99, 7.081, 9.896], [0.072, 5.796, 9.912], [-3.981, 5.693, 10.031], [6.054, 7.053, 10.098], [-1.983, 7.124, 10.109], [2.01, 7.178, 10.126], [0.467, 9.697, 11.704], [3.405, 4.687, 11.9], [-4.21, 4.302, 12.079], [-1.762, 8.752, 12.071], [0.07, 4.239, 12.121], [1.831, 1.88, 12.237], [5.82, 7.354, 12.594], [1.841, 7.023, 13.156], [-2.102, 4.295, 13.337], [7.895, 5.828, 13.299], [-3.963, 8.385, 13.356], [2.042, 9.919, 13.9], [4.055, 5.442, 14.078], [0.039, 2.751, 14.13], [-2.035, 6.971, 14.202], [3.918, 8.004, 14.277], [0.162, 5.421, 14.354], [-1.844, 9.645, 14.51], [-5.866, 6.742, 14.573], [0.279, 8.059, 15.064], [6.242, 6.717, 15.151], [2.276, 3.787, 15.202], [-3.733, 5.149, 15.217], [0.279, 10.71, 15.817], [2.358, 6.455, 15.822], [-3.637, 7.827, 15.854], [-1.577, 3.657, 15.881], [2.397, 9.125, 16.353], [-1.501, 6.26, 16.482], [4.464, 4.853, 16.497], [0.44, 1.983, 16.499], [-5.331, 6.139, 17.184], [-1.338, 8.982, 17.163], [0.658, 4.75, 17.13], [4.637, 7.62, 17.101], [6.726, 5.983, 17.756], [2.748, 3.151, 17.78], [-3.233, 4.585, 17.729], [0.757, 7.436, 17.72], [-3.18, 7.242, 18.406], [0.8, 10.093, 18.359], [2.821, 5.838, 18.367], [-1.193, 2.981, 18.369], [1.044, 1.467, 19.12], [5.035, 4.293, 19.135], [-0.948, 5.706, 19.11], [3.021, 8.583, 19.052], [5.095, 6.992, 19.679], [1.146, 4.147, 19.71], [-4.908, 5.567, 19.7], [-0.89, 8.41, 19.717], [3.206, 2.551, 20.344], [7.19, 5.417, 20.321], [1.21, 6.831, 20.278], [-2.824, 3.989, 20.259], [-0.58, 2.487, 21.005], [3.425, 5.306, 21.048], [-2.577, 6.697, 21.045], [1.393, 9.548, 21.016], [3.519, 7.977, 21.616], [-0.478, 5.144, 21.656], [-6.564, 6.549, 21.685], [-2.528, 9.365, 21.734], [1.602, 3.524, 22.278], [5.603, 6.379, 22.283], [-0.439, 7.792, 22.257], [-4.45, 4.974, 22.194]]}}, {"contact_face": "(010)", "contact_strains_percent": [4.1, -4.2], "area_angstrom2": 45.4, "formula": "Pt28Se27V14Zn24", "electron_barrier_eV": 0.8, "hole_barrier_eV": 1.49, "interface_energy_J_per_m2": 1.54, "rough_electron_barriers_at_the_semiconductors_upper_and_lower_faces_from_the_field_in_its_middle_eV": [0.73, 0.87], "k_mesh": [6, 4, 1], "largest_force_eV_per_angstrom": 0.027, "relaxation_settled": true, "thickest_mixed_layer_angstrom": 0.0, "contact_atoms": 42, "contact_atoms_over_3.6_angstrom_from_the_semiconductors": 27, "structure_from_the_learned_potential": {"lattice_angstrom": [[0.0, 5.667, 0.0], [-8.015, 0.0, 0.0], [-1.43, 0.284, 39.598]], "species": ["V", "Pt", "Pt", "V", "Pt", "Pt", "Pt", "Pt", "Pt", "Pt", "V", "V", "Zn", "Se", "Se", "Se", "Se", "Zn", "Zn", "Zn", "Zn", "Se", "Se", "Se", "Se", "Zn", "Zn", "Se", "Se", "Zn", "Zn", "Se", "Se", "Zn", "Zn", "Se", "Se", "Zn", "Zn", "Se", "Se", "Zn", "Zn", "Se", "Se", "Zn", "Zn", "Se", "Se", "Zn", "Zn", "Se", "Se", "Zn", "Zn", "Zn", "Se", "Zn", "Se", "Se", "Zn", "Se", "Se", "Pt", "Pt", "Pt", "Pt", "V", "V", "Pt", "Pt", "Pt", "Pt", "V", "V", "V", "V", "Pt", "Pt", "Pt", "Pt", "V", "V", "Pt", "Pt", "Pt", "Pt", "V", "V", "Pt", "Pt", "Pt", "Pt"], "cartesian_positions_angstrom": [[-6.007, 4.691, -15.839], [-3.308, 4.686, -15.836], [-0.696, 4.687, -15.834], [-6.008, 1.856, -15.812], [-0.7, 1.856, -15.785], [-3.309, 1.856, -15.79], [-4.669, 3.242, -13.919], [-7.346, 0.465, -13.92], [-4.668, 0.466, -13.919], [-7.346, 3.243, -13.923], [-2.001, 0.237, -13.915], [-2.002, 3.487, -13.889], [-6.01, 1.913, -12.234], [-3.576, 4.677, -12.21], [-0.427, 4.675, -12.212], [-2.002, 1.618, -10.147], [-6.01, 1.3, -9.956], [-3.848, 5.787, -9.854], [-0.156, 5.785, -9.855], [-2.004, 2.79, -8.036], [-6.011, 2.845, -8.022], [-3.995, 4.232, -8.008], [-0.013, 4.232, -8.007], [-6.011, 1.417, -6.011], [-2.004, 1.417, -6.011], [-4.007, 0.0, -6.011], [0.0, 0.0, -6.011], [-4.007, 4.25, -4.007], [0.0, 4.25, -4.007], [-2.004, 2.834, -4.007], [-6.011, 2.834, -4.007], [-2.004, 1.417, -2.004], [-6.011, 1.417, -2.004], [0.0, 0.0, -2.004], [-4.007, 0.0, -2.004], [0.0, 4.25, 0.0], [-4.007, 4.25, 0.0], [-6.011, 2.834, 0.0], [-2.004, 2.834, 0.0], [-6.011, 1.417, 2.004], [-2.004, 1.417, 2.004], [-4.007, 0.0, 2.004], [0.0, 0.0, 2.004], [-4.007, 4.25, 4.007], [0.0, 4.25, 4.007], [-2.004, 2.834, 4.007], [-6.011, 2.834, 4.007], [-2.004, 1.417, 6.011], [-6.011, 1.417, 6.011], [0.0, 0.0, 6.011], [-4.007, 0.0, 6.011], [-7.996, 4.225, 8.013], [-4.011, 4.273, 8.066], [-2.017, 2.89, 7.97], [-5.977, 2.788, 8.02], [-7.946, 0.18, 9.783], [-1.977, 1.471, 9.988], [-4.068, 5.758, 10.021], [-6.029, 1.502, 10.054], [-3.205, 4.936, 12.31], [-1.871, 2.216, 12.29], [-7.506, 4.98, 12.64], [-4.593, 2.146, 12.752], [-0.82, 0.773, 14.182], [-0.818, 3.53, 14.193], [-6.129, 0.718, 14.276], [-6.133, 3.56, 14.284], [-3.412, 0.676, 14.32], [-3.428, 3.584, 14.356], [-2.104, 2.138, 16.117], [-4.766, 2.136, 16.144], [-4.721, 4.975, 16.162], [-2.08, 4.976, 16.186], [-7.463, 2.141, 16.173], [-7.43, 4.977, 16.196], [-3.429, 0.723, 18.078], [-3.427, 3.564, 18.077], [-0.738, 0.736, 18.085], [-0.739, 3.545, 18.083], [-6.13, 0.725, 18.062], [-6.131, 3.559, 18.061], [-7.438, 4.974, 19.981], [-7.438, 2.14, 19.969], [-4.745, 4.976, 19.966], [-4.75, 2.142, 19.97], [-2.124, 4.976, 19.976], [-2.127, 2.142, 19.987], [-3.433, 3.532, 21.88], [-3.433, 0.75, 21.875], [-0.736, 3.556, 21.878], [-0.737, 0.725, 21.88], [-6.128, 3.557, 21.874], [-6.127, 0.725, 21.877]]}, "structure_relaxed_in_r2scan": {"lattice_angstrom": [[0.0, 5.667, 0.0], [-8.015, 0.0, 0.0], [-1.429, 0.295, 39.595]], "species": ["V", "Pt", "Pt", "V", "Pt", "Pt", "Pt", "Pt", "Pt", "Pt", "V", "V", "Zn", "Se", "Se", "Se", "Se", "Zn", "Zn", "Zn", "Zn", "Se", "Se", "Se", "Se", "Zn", "Zn", "Se", "Se", "Zn", "Zn", "Se", "Se", "Zn", "Zn", "Se", "Se", "Zn", "Zn", "Se", "Se", "Zn", "Zn", "Se", "Se", "Zn", "Zn", "Se", "Se", "Zn", "Zn", "Se", "Se", "Zn", "Zn", "Zn", "Se", "Zn", "Se", "Se", "Zn", "Se", "Se", "Pt", "Pt", "Pt", "Pt", "V", "V", "Pt", "Pt", "Pt", "Pt", "V", "V", "V", "V", "Pt", "Pt", "Pt", "Pt", "V", "V", "Pt", "Pt", "Pt", "Pt", "V", "V", "Pt", "Pt", "Pt", "Pt"], "cartesian_positions_angstrom": [[-6.008, 4.673, -15.799], [-3.314, 4.667, -15.824], [-0.687, 4.668, -15.825], [-6.006, 1.842, -15.782], [-0.7, 1.84, -15.806], [-3.307, 1.84, -15.804], [-4.649, 3.227, -13.913], [-7.367, 0.448, -13.924], [-4.648, 0.447, -13.921], [-7.365, 3.227, -13.917], [-1.999, 0.216, -13.928], [-1.999, 3.488, -13.898], [-6.01, 1.874, -12.251], [-3.57, 4.67, -12.198], [-0.434, 4.67, -12.197], [-2.004, 1.625, -10.15], [-6.012, 1.313, -9.942], [-3.848, 5.796, -9.855], [-0.16, 5.794, -9.856], [-2.004, 2.788, -8.044], [-6.011, 2.865, -8.019], [-3.989, 4.236, -8.004], [-0.018, 4.237, -8.003], [-6.011, 1.417, -6.011], [-2.004, 1.417, -6.011], [-4.007, 0.0, -6.011], [0.0, 0.0, -6.011], [-4.007, 4.25, -4.007], [0.0, 4.25, -4.007], [-2.004, 2.834, -4.007], [-6.011, 2.834, -4.007], [-2.004, 1.417, -2.004], [-6.011, 1.417, -2.004], [0.0, 0.0, -2.004], [-4.007, 0.0, -2.004], [0.0, 4.25, 0.0], [-4.007, 4.25, 0.0], [-6.011, 2.834, 0.0], [-2.004, 2.834, 0.0], [-6.011, 1.417, 2.004], [-2.004, 1.417, 2.004], [-4.007, 0.0, 2.004], [0.0, 0.0, 2.004], [-4.007, 4.25, 4.007], [0.0, 4.25, 4.007], [-2.004, 2.834, 4.007], [-6.011, 2.834, 4.007], [-2.004, 1.417, 6.011], [-6.011, 1.417, 6.011], [0.0, 0.0, 6.011], [-4.007, 0.0, 6.011], [-8.011, 4.189, 7.96], [-4.037, 4.294, 8.064], [-2.062, 2.905, 7.971], [-5.963, 2.773, 8.044], [-8.012, 0.272, 9.563], [-2.02, 1.501, 9.976], [-4.086, 5.736, 10.079], [-6.072, 1.468, 10.053], [-3.114, 4.937, 12.319], [-1.851, 2.167, 12.319], [-7.453, 4.966, 12.799], [-4.605, 2.156, 12.774], [-0.82, 0.785, 14.228], [-0.823, 3.48, 14.23], [-6.096, 0.742, 14.329], [-6.105, 3.527, 14.342], [-3.417, 0.682, 14.376], [-3.421, 3.574, 14.398], [-2.111, 2.13, 16.207], [-4.744, 2.133, 16.215], [-4.715, 4.969, 16.216], [-2.062, 4.968, 16.194], [-7.467, 2.128, 16.201], [-7.432, 4.971, 16.235], [-3.423, 0.695, 18.124], [-3.422, 3.574, 18.124], [-0.737, 0.738, 18.13], [-0.737, 3.526, 18.128], [-6.128, 0.718, 18.108], [-6.128, 3.552, 18.106], [-7.432, 4.968, 20.01], [-7.438, 2.134, 19.991], [-4.741, 4.967, 19.993], [-4.751, 2.135, 20.002], [-2.122, 4.968, 19.996], [-2.121, 2.134, 20.023], [-3.433, 3.53, 21.896], [-3.433, 0.739, 21.891], [-0.734, 3.56, 21.897], [-0.735, 0.71, 21.898], [-6.122, 3.557, 21.896], [-6.121, 0.711, 21.897]]}}], "notes_on_the_results": {"notes": ["in cell 4 the two interfaces together are rich in the semiconductor's anions, as the search could choose among a face's endings and add atoms; a real contact with fewer to draw on could have another barrier", "the search could add or remove atoms at the chemical potentials given, as if from a reservoir, and the interface energy includes what that gained; had the two crystals been their only source, with pure elements left over, the same cells would give 1.68 J/m², or less if those elements reacted in turn", "the calculated gap is 0.2 to 0.4 eV narrower than the measured one"]}, "run_times": ["structure search with the learned potential PET-MAD, 7 runs (90 to 194 atoms): 460 to 1,403 s each on 16 vCPUs (AMD EPYC).", "r²SCAN relaxation in our DFT code, 3 runs (185 to 193 atoms): 143 to 954 s each on 60 vCPUs (AMD EPYC).", "r²SCAN single point in our DFT code (193 atoms): 831 s on 60 vCPUs (AMD EPYC).", "r²SCAN single point in our DFT code, 2 runs (185 atoms): 162 to 363 s each on 60 vCPUs (Intel Xeon).", "r²SCAN relaxation in our DFT code (93 atoms): 112 s on 16 vCPUs (AMD EPYC).", "r²SCAN single point in our DFT code (93 atoms): 182 s on 16 vCPUs (AMD EPYC)."]}